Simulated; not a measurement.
{"formula": "Ba5In2", "space_group": "Ibam", "property": "relaxed structure and formation energy", "method": {"name": "r²SCAN", "program": "dft", "known_error": "On alloys and other crystals with few anions or none in our tests, it missed measured formation enthalpies by 0.05 eV per atom and volumes by 1.5% on average. Its competing phases and elements may have used any of our builds. Put on one zero, their energies agreed within 0.13 meV per atom in nine of ten, but about one magnetic run in fifty ended in another state."}, "notes": ["A learned potential took the relaxation's first steps, and DFT finished it. No distortion of lower symmetry was looked for, except any that an order of spins or orbitals brings, so the crystal may be unstable against one.", "The hull is built from a list of measured and predicted phases of these elements, in the same method. Most of those were relaxed by a learned potential and then loosely by DFT, which in a few left the potential's cell as it was.", "A label such as Ba1 counts that element's sites, in the structure's order.", "The formation energy is relative to bcc Ba and tetragonal In.", "Our list of phases has no other structure of this formula, so none was compared."], "caution": "Some of these results are doubtful; see the notes after them.", "values": {"formation_energy_eV_per_atom": -0.39, "energy_above_hull_meV_per_atom": 8, "cohesive_energy_eV_per_atom": 2.53, "band_gap_eV": 0.0, "states_at_fermi_level_per_eV_per_atom": 0.29, "unenhanced_sommerfeld_coefficient_mJ_per_K2_per_mol_of_atoms": 0.68, "density_g_per_cm3": 4.72, "volume_Å3_per_atom": 46.02, "magnetic_order": "ferrimagnetic", "kind_of_order_is_decided_in_this_method": false, "net_moment_μB_per_formula_unit": 0.02, "dimensions_of_bonding": 3, "is_polar": false, "nearest_neighbours_Å": {"Ba–In": 3.52}, "neighbours": {"Ba1": "4 In at 3.74 Å and 8 Ba (4 at 4.00, 2 at 4.10 and 2 at 4.15 Å) [distorted cuboctahedron]", "Ba2": "4 In (2 at 3.64 and 2 at 3.94 Å) and 9 Ba at 4.10 to 4.60 Å", "Ba3": "4 In (1 at 3.52, 1 at 3.72 and 2 at 4.25 Å) and 7 Ba (5 at 3.89 to 4.10 and 2 at 4.60 Å)", "In": "10 Ba at 3.52 to 4.25 Å"}, "lowest_mixture_of_other_formulas": [{"formula": "Ba28In11", "space_group": "Imm2", "share_of_atoms": 0.983, "formation_energy_eV_per_atom": -0.395, "structure_is_by_analogy": true}, {"formula": "BaIn", "space_group": "Cmcm", "share_of_atoms": 0.017, "formation_energy_eV_per_atom": -0.579, "structure_is_from": "the Materials Project"}], "energy_above_that_mixture_meV_per_atom": 8}, "structure": {"cell": {"a": 8.815, "b": 17.822, "c": 8.202}, "sites": [["Ba", "4a", 0, 0, 0.25], ["Ba", "8g", 0, 0.2331, 0.25], ["Ba", "8j", 0.1468, 0.4185, 0], ["In", "8j", 0.2445, 0.6216, 0]], "relaxed_in": "r²SCAN", "before_relaxation": {"source": "a calculated one from the Alexandria database", "space_group": "Ibam", "cell": {"a": 8.859, "b": 17.963, "c": 8.199}, "sites": [["Ba", "4a", 0, 0, 0.25], ["Ba", "8g", 0, 0.232, 0.25], ["Ba", "8j", 0.1473, 0.4176, 0], ["In", "8j", 0.244, 0.6212, 0]]}}, "notes_on_the_results": {"notes": ["The states at the Fermi level are averaged over about 0.1 eV. Its bands overlap so little that this average may be what gives it most of them, so they and the Sommerfeld coefficient are only rough.", "The relaxed crystal is itself among the listed phases, one built by analogy.", "The magnetic order is undecided, since the lowest states are too close to rank with confidence. DFT often gives a metal weak moments that the real one lacks, so this one's may not be real.", "It has no gap, as the valence and conduction bands overlap, by at least 0.12 eV."]}, "run_times": {"relaxation_and_ground_state": ["The learned potential PET-MAD, first guess at the structure, which DFT may not use (14 atoms): 13 s on 4 vCPUs (AMD EPYC).", "r²SCAN single point, 2 runs (14 atoms): 13 s (75 k-points, light settings) and 29 s (16 k-points, spin-polarised) on 4 vCPUs (AMD EPYC).", "r²SCAN single point, 2 runs (14 atoms, 75 k-points, spin-polarised, light settings): 16 to 17 s each on 16 vCPUs (AMD EPYC).", "r²SCAN relaxation, 3 runs (14 atoms): from 16 s (128 k-points, 3 steps) to 56 s (75 k-points, spin-polarised, 6 steps) on 16 vCPUs, summing to 1.9 min.", "r²SCAN single point with band energies, 5 runs (14 atoms, 128 k-points, spin-polarised): from 44 s (bands at 21 k-points) to 65 s (bands at 80 k-points) on 16 vCPUs (AMD EPYC), summing to 4.3 min.", "Together these used 1.9 vCPU-hours."]}}